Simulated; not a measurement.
{"material": "amorphous Si₈₇B₁₃ oxynitride with 57% N", "nominal_atomic_percent": {"B": 5.19, "N": 34.25, "O": 25.84, "Si": 34.72}, "how_its_cells_were_made": "The learned potential PET-MAD-S 1.6 cooled 6 melts of about 100 atoms (starting temperature 3700 to 4500 K) at 100 to 120 K/ps, with its pressure corrected to DFT's, to 45% of their starting temperature, and then to 300 K in a few ps. VASP, in r²SCAN+rVV10 without spin, then relaxed each glass's atoms and volume at 0 K. Springs kept the hot anions from pairing. So fast a quench leaves more disorder than a real glass has, and the composition may really crystallise or unmix.", "cell": "Number 5 of 6. One cell's values scatter about the glass's.", "atoms_in_the_cell": {"B": 5, "N": 35, "O": 25, "Si": 35}, "structure": {"method": "A learned potential's quench, last relaxed in r²SCAN+rVV10 by our DFT code.", "cubic_cell_side_angstrom": 10.667, "positions_angstrom": {"B": [[10.01, 3.63, 5.22], [2.19, 1.14, 2.78], [9.2, 5.56, 6.42], [10.43, 10.06, 8.65], [4.79, 3.1, 5.41]], "N": [[2.15, 9.0, 7.36], [7.14, 3.94, 2.88], [10.21, 5.14, 5.39], [2.44, 2.28, 3.71], [1.52, 0.97, 6.4], [8.9, 1.94, 1.97], [9.15, 0.17, 8.33], [10.45, 8.6, 8.39], [10.62, 2.47, 8.57], [3.94, 2.09, 6.02], [0.77, 0.72, 2.81], [6.52, 10.02, 8.84], [7.63, 7.38, 8.96], [8.16, 2.53, 9.9], [4.53, 3.78, 4.18], [0.07, 6.13, 2.6], [1.18, 6.96, 4.7], [3.33, 9.48, 10.27], [10.58, 9.64, 5.16], [9.08, 4.55, 0.81], [5.22, 7.47, 9.46], [2.37, 10.2, 4.63], [1.01, 0.09, 9.08], [2.34, 2.69, 8.35], [5.97, 3.48, 6.14], [0.13, 2.15, 0.4], [3.27, 0.15, 2.31], [6.76, 0.58, 6.43], [3.89, 0.39, 8.32], [2.25, 7.17, 9.48], [10.1, 7.47, 0.35], [8.26, 8.81, 6.8], [7.84, 6.42, 1.67], [5.68, 2.21, 8.58], [3.36, 7.89, 3.29]], "O": [[10.09, 10.26, 0.82], [1.35, 6.27, 7.28], [8.03, 4.97, 6.35], [6.91, 1.49, 3.91], [5.07, 0.71, 0.17], [0.21, 3.01, 6.03], [0.68, 8.74, 2.6], [9.53, 6.43, 7.36], [5.75, 6.24, 7.08], [8.73, 8.77, 2.36], [8.19, 2.54, 7.35], [9.11, 2.99, 4.46], [6.63, 4.78, 8.8], [3.87, 7.15, 0.94], [6.34, 4.03, 0.44], [5.94, 8.11, 2.63], [6.97, 8.9, 0.52], [5.15, 5.65, 2.39], [2.54, 5.24, 2.95], [2.27, 4.5, 5.39], [9.05, 7.43, 4.66], [7.81, 9.79, 4.45], [2.51, 1.39, 0.11], [6.24, 5.78, 4.68], [5.11, 10.14, 4.32]], "Si": [[1.84, 6.77, 3.14], [3.7, 9.63, 3.58], [6.7, 3.4, 9.66], [8.95, 8.96, 5.26], [5.34, 0.52, 9.23], [5.79, 4.72, 3.53], [1.28, 5.7, 5.82], [9.61, 6.17, 1.23], [2.62, 1.34, 5.17], [3.76, 1.98, 7.79], [3.6, 7.75, 10.14], [9.07, 1.88, 8.58], [0.99, 2.36, 7.29], [6.66, 2.2, 7.01], [8.02, 2.54, 3.3], [10.08, 8.74, 1.37], [2.87, 3.97, 3.92], [6.58, 0.13, 4.75], [8.99, 7.8, 8.02], [1.36, 7.65, 8.22], [3.53, 0.22, 0.6], [7.68, 10.23, 7.57], [6.57, 8.53, 9.69], [6.24, 6.38, 8.62], [0.78, 9.94, 3.7], [2.56, 10.01, 8.78], [7.46, 4.79, 1.41], [6.46, 5.15, 6.13], [10.31, 1.02, 1.58], [1.19, 1.76, 9.72], [4.63, 7.18, 2.33], [10.26, 6.49, 4.16], [7.37, 8.03, 1.84], [9.27, 2.91, 0.53], [1.37, 9.94, 6.16]]}}, "density": {"method": "The volume that VASP's r²SCAN+rVV10 gave after the learned potential's quench.", "known_error": "It was 4% from the measured density (root mean square) in 45 oxide glasses and dense films.", "g_per_cm3": 2.64}, "thermal_conductivity": {"method": "Calculated by the harmonic theory of Allen and Feldman, in r²SCAN+rVV10 without spin, by our plane-wave PAW DFT code. That relaxed the cell's atoms again at its volume, to 0.003 eV/Å, and found its force constants by perturbation theory, at 500 eV and Γ. They were interpolated to 4×4×4 wavevectors, with the long-ranged forces of the Born charges. A mode's diffusivity sums its couplings to the others by the heat flux, and we gave that sum's delta function a Gaussian's standard deviation of 1.8 meV, which is four spacings of the lower half of the modes. The modes have Bose–Einstein statistics, and the structure is frozen at every temperature. Anharmonicity, the long free paths of sound waves, any electrons' heat and a film's interfaces are left out.", "known_error": "It usually reads low, and it failed its check on films. For about 55 bulk oxide glasses at room temperature, it gave a median 0.8 of the measured value, and 0.65 to 1.1 for eight in ten. About a quarter of those were measured as diffusivities, which we multiplied by our own heat capacities. For 19 oxide and nitride films the median was 0.8 too, but that range was 0.5 to 1.6, and it predicted the changes between one laboratory's films no better than assuming none. In–Zn and In–Ga–Zn oxides read 0.45 to 0.75, and no oxide of Hf or Zr could be checked. Other temperatures are nearly unchecked, and the cold values can be much lower still, as Si₃N₄'s was at 100 K.", "at_300_k_w_per_m_k": 1.11, "along_x_y_and_z_at_300_k_w_per_m_k": [1.2, 1.11, 1.02], "by_temperature_w_per_m_k": {"100 K": 0.438, "150 K": 0.68, "200 K": 0.866, "250 K": 1.01, "300 K": 1.11, "400 K": 1.26, "500 K": 1.35, "600 K": 1.41}}, "dielectric_response": {"method": "Perturbation theory in r²SCAN+rVV10 by our DFT code, on a shifted 2×2×2 mesh, with the ions' part from the harmonic modes at Γ. One soft mode can dominate that part in a cell.", "known_error": "These weren't themselves checked against measurements. In 356 oxide cells both constants were a median 2% above those of a method in VASP, whose static constant erred by about 25% against measured oxides. That one was 1.6 to 1.8 times too high for five of nine films with much La or Zr, and only 0.4 to 0.6 of the four highest measured constants, those of Nb₂O₅, SrTa₂O₆, LaLuO₃ and a bismuth borate.", "electronic_dielectric_constant": 3.19, "static_dielectric_constant": 6.38, "mean_born_charges_e": {"B": 2.21, "N": -2.19, "O": -1.88, "Si": 3.21}}, "run_times": ["r²SCAN+rVV10 relaxation, perturbation theory with a field and Allen–Feldman sums in our DFT code (100 atoms): 281 s on 16 vCPUs (AMD EPYC)."]}